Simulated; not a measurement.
{"compound": "Bi(C9H18NSe2)3", "formula": "C27H54BiN3Se6", "g_per_mol": 1103.6, "ligands_with_charges_guessed_from_their_bond_lengths": {"C9H18NSe2": "CCCCN(CCCC)C(=[Se])[Se-], bound by 2 Se"}, "crystal": "The start is a measured structure (at 180 K, Monteiro et al., 2003, doi:10.1039/b306662m; COD 7204696). Some of its sites were disordered, and only one of each was kept. As it's used here, it's in P-1 and is made of molecules, with 4 C27H54BiN3Se6 in a primitive cell.", "method": "Plane-wave PAW DFT in VASP 6.6.1, at 520 eV, without spin–orbit coupling. rev-vdW-DF2 relaxed the crystal, with its cell and in its starting symmetry unless a mode at Γ proved clearly unstable, and the free molecule. r²SCAN-D4, r²SCAN+rVV10 and, in all but the dearest crystals, PBE0-D4 are single points on those structures. The compound is taken to stay this crystal and to evaporate whole: melting, other crystal forms, the loss of a ligand and decomposition weren't calculated, so a value doesn't show that it can be sublimed. Each molecule is in a cube that keeps it over 9 Å from its images, with a dipole correction. The crystal's k-mesh is 2×2×1 for its energies, in a primitive cell of 11.4×11.9×27.6 Å, and repeats over at least 10.5 Å for its relaxation. PBE0's exact exchange is cut off at 7 Å in both phases. No larger or smaller molecule was tried in the vapour. Its vibrations weren't calculated, so it has no vapour pressure, and the crystal's stability is untested.", "known_errors": ["In a check against measurements, rev-vdW-DF2 met our marks for enthalpies and temperatures, but missed our mark for changes between like compounds. They're mostly halides, carbonyls, cyclopentadienyls and β-diketonates, with no amide or alkoxide. Some vibrations, single points and gases' shapes were redone after its first scores.", "On 69 measured crystals the enthalpy's mean error was 13% in rev-vdW-DF2, 13% in r²SCAN-D4, 19% in r²SCAN+rVV10 and 11% in PBE0-D4, with biases of +8%, +3%, +17% and +3%. Part of that is the measurements', as two of one compound differ by 13% on average, in the 39 that have several. In rev-vdW-DF2 the change between 92 like pairs was off by 14 kJ/mol (81% of its mean size), with the right sign in 40 of the 53 changes of 10 kJ/mol or more.", "On 29, the kelvins at which a measured pressure is reached were off by 8%, 12%, 8% and 12%, in that order of methods, and the pressures by a mean 1.0, 1.6, 1.0 and 1.7 powers of ten. For the 16 metal-organics, hypothetical packings included, log10 of the calculated pressure over the measured one averaged +1.2, +1.9, +0.1 and +2.4, and 9 M(acac)3's entropies of sublimation were 12 to 20% too high, which r²SCAN+rVV10's high enthalpies offset.", "Hypothetical packings were off by 24% in 25 enthalpies and 15% in 6 temperatures, in rev-vdW-DF2. The worst temperature, ZrBr4's, was off by -44%.", "A second DFT program, our DFT code, repeated 44 early crystals' static energies on the same structures. It differed by a mean 1.5% in r²SCAN+rVV10, but was always lower in rev-vdW-DF2: by 4 to 7% for compounds with carbon, and by up to 18% for halides.", "In small crystals, 680 eV (six tested) or finer grids (five) moved the static energies by 0.6% at most. Another 3 Å on the least vacuum and the mesh's least repeat (eleven) moved them by up to 0.3%, or 2% in SbI3. A larger cell for the vibrations moved six crystals' entropies by up to 1.6%, and their lowest optical modes by up to 7%, but in 39 whose first cell had forces of over 0.04 eV/Å it moved the entropy by up to 6%, and in 17 of those a low mode by 10 to 58%. ", "For a random 30 early molecules of over 35 atoms, a longer search of the gas's shapes, from another seed, gained at most 0.6 kJ/mol (0.3% of the static energy). "], "spin": {"net_unpaired_electrons": "0", "about": "No other spin of the crystal's own molecule was calculated."}, "sublimation": [{"change": "Bi(C9H18NSe2)3, crystal → Bi(C9H18NSe2)3, gas", "static_energy_kJ_per_mol": {"rev-vdW-DF2": 278.7, "r²SCAN-D4": 243.1, "r²SCAN+rVV10": 277.6, "PBE0-D4": 251.3, "range": "35.6 kJ/mol, 14% of their mean size"}, "enthalpy_at_298_K_kJ_per_mol_guessed_as_2RT_less": {"rev-vdW-DF2": 273.8, "r²SCAN-D4": 238.1, "r²SCAN+rVV10": 272.6, "PBE0-D4": 246.4, "range": "35.7 kJ/mol, 14% of their mean size"}}], "parts_of_the_first_static_energy_kJ_per_mol": {"parting_the_rigid_molecules_in_rev-vdW-DF2": 318.0, "their_relaxing_in_the_gas_in_rev-vdW-DF2": -39.3, "the_D4_term_of_r²SCAN-D4": 157.7, "the_D4_term_of_PBE0-D4": 271.5}, "in_rev-vdW-DF2": {"mean_bonds_Å": {"measured": {"Bi–Se": 2.933}, "relaxed_crystal": {"Bi–Se": 2.964}, "gas": {"Bi–Se": 2.94}}, "crystal": {"density_g_per_cm3": 1.983, "short_contacts_between_molecules_Å": {"H···H": 2.05, "C···H": 2.71, "Se···H": 2.87, "Bi···Se": 3.25}, "space_group": "P-1", "hall_symbol": "-P 1", "cell_Å_and_degrees": [11.373, 11.909, 27.641, 81.718, 86.985, 87.437], "fractional_sites": "Bi 0.4477 0.5518 0.5817; Bi 0.9060 0.4234 0.9328; Se 0.2174 0.6500 0.6031; Se 0.2535 0.4088 0.5589; Se 0.6610 0.4322 0.6321; Se 0.4721 0.5978 0.6822; Se 0.5556 0.7693 0.5564; Se 0.4130 0.6523 0.4792; Se 0.7538 0.2923 0.8821; Se 0.6523 0.4726 0.9529; Se 0.9218 0.2117 0.9995; Se 0.1339 0.3903 0.9924; Se 0.9216 0.6020 0.8462; Se 0.0901 0.3704 0.8585; N 0.0358 0.5140 0.5827; N 0.6711 0.4898 0.7277; N 0.5529 0.8445 0.4550; N 0.5143 0.3639 0.8930; N 0.1325 0.1740 0.0493; N 0.0941 0.5409 0.7770; C 0.1527 0.5220 0.5817; C 0.6117 0.5040 0.6868; C 0.5140 0.7669 0.4911; C 0.7943 0.7666 0.6423; C 0.8973 0.1159 0.6231; C 0.8600 0.1002 0.7683; C 0.6914 0.8476 0.8001; C 0.8371 0.0751 0.4873; C 0.4950 0.0595 0.3203; C 0.9558 0.5933 0.6056; C 0.9794 0.4203 0.5646; C 0.7831 0.4223 0.7324; C 0.6321 0.5465 0.7702; C 0.6290 0.9371 0.4622; C 0.5221 0.8469 0.4038; C 0.8694 0.7942 0.5949; C 0.9170 0.2174 0.5834; C 0.8803 0.2267 0.7536; C 0.6335 0.7329 0.8057; C 0.8307 0.0189 0.4412; C 0.4101 0.9635 0.3359; C 0.9036 0.6903 0.5695; C 0.9687 0.3162 0.6037; C 0.7643 0.2951 0.7456; C 0.6750 0.6676 0.7639; C 0.7589 0.9115 0.4485; C 0.4113 0.9209 0.3910; C 0.6229 0.3740 0.9074; C 0.0707 0.2489 0.0190; C 0.0422 0.5089 0.8211; C 0.2872 0.7352 0.8685; C 0.4933 0.1055 0.7926; C 0.8553 0.9291 0.0902; C 0.5748 0.1445 0.0241; C 0.2705 0.2106 0.7005; C 0.1398 0.9537 0.7147; C 0.4119 0.4286 0.9114; C 0.4882 0.2947 0.8552; C 0.0900 0.0598 0.0674; C 0.2472 0.1988 0.0667; C 0.2007 0.4824 0.7592; C 0.0522 0.6394 0.7432; C 0.2954 0.6180 0.8993; C 0.4097 0.1096 0.8375; C 0.9471 0.9460 0.1269; C 0.4690 0.1857 0.0541; C 0.2913 0.3248 0.7166; C 0.0706 0.8484 0.7118; C 0.3968 0.5450 0.8804; C 0.4580 0.1728 0.8763; C 0.0107 0.0580 0.1139; C 0.3509 0.1610 0.0344; C 0.1761 0.3861 0.7306; C 0.1146 0.7477 0.7479; H 0.7676 0.8444 0.6580; H 0.8426 0.7106 0.6705; H 0.7137 0.7234 0.6362; H 0.8616 0.0439 0.6084; H 0.8350 0.1394 0.6522; H 0.9805 0.0858 0.6403; H 0.9436 0.0506 0.7731; H 0.8118 0.0661 0.7403; H 0.8071 0.0854 0.8031; H 0.6577 0.8991 0.8282; H 0.6749 0.8975 0.7641; H 0.7878 0.8359 0.8028; H 0.8903 0.1511 0.4798; H 0.8775 0.0161 0.5169; H 0.7495 0.1036 0.5009; H 0.4966 0.0877 0.2805; H 0.4699 0.1341 0.3385; H 0.5863 0.0336 0.3298; H 0.0059 0.6281 0.6327; H 0.8843 0.5428 0.6253; H 0.8914 0.4525 0.5527; H 0.0317 0.3986 0.5323; H 0.8311 0.4533 0.7613; H 0.8353 0.4394 0.6976; H 0.6681 0.4955 0.8031; H 0.5350 0.5463 0.7738; H 0.6170 0.9522 0.5005; H 0.5964 0.0144 0.4389; H 0.5112 0.7593 0.3967; H 0.5989 0.8802 0.3812; H 0.9509 0.8342 0.6029; H 0.8212 0.8573 0.5692; H 0.9769 0.1922 0.5537; H 0.8327 0.2459 0.5665; H 0.9278 0.2589 0.7824; H 0.9377 0.2400 0.7199; H 0.6547 0.6825 0.8412; H 0.5365 0.7450 0.8061; H 0.7925 0.0808 0.4118; H 0.9208 0.9971 0.4278; H 0.4310 0.8915 0.3153; H 0.3199 0.9938 0.3265; H 0.9696 0.7140 0.5394; H 0.8257 0.6612 0.5531; H 0.9118 0.3388 0.6347; H 0.0569 0.2911 0.6175; H 0.7165 0.2654 0.7164; H 0.7082 0.2810 0.7796; H 0.7723 0.6638 0.7614; H 0.6447 0.7136 0.7290; H 0.7649 0.8727 0.4144; H 0.7958 0.8470 0.4771; H 0.3334 0.8710 0.4037; H 0.4078 0.9951 0.4111; H 0.2137 0.7874 0.8820; H 0.2735 0.7282 0.8299; H 0.3689 0.7812 0.8696; H 0.4610 0.0486 0.7686; H 0.5823 0.0743 0.8032; H 0.5022 0.1898 0.7705; H 0.8096 0.8493 0.1018; H 0.8958 0.9240 0.0535; H 0.7885 0.9994 0.0870; H 0.6587 0.1663 0.0380; H 0.5756 0.0514 0.0251; H 0.5729 0.1837 0.9855; H 0.3542 0.1650 0.6929; H 0.2197 0.2212 0.6671; H 0.2207 0.1564 0.7295; H 0.1073 0.0282 0.6901; H 0.2339 0.9389 0.7048; H 0.1344 0.9757 0.7522; H 0.4247 0.4378 0.9498; H 0.3333 0.3780 0.9104; H 0.5648 0.2955 0.8292; H 0.4128 0.3374 0.8355; H 0.1681 0.0022 0.0740; H 0.0429 0.0311 0.0379; H 0.2521 0.1538 0.1043; H 0.2494 0.2906 0.0683; H 0.2520 0.4486 0.7912; H 0.2537 0.5467 0.7362; H 0.0683 0.6176 0.7059; H 0.9566 0.6513 0.7501; H 0.3082 0.6269 0.9379; H 0.2114 0.5748 0.8989; H 0.3903 0.0223 0.8546; H 0.3241 0.1500 0.8260; H 0.9034 0.9437 0.1637; H 0.0123 0.8739 0.1298; H 0.4730 0.1448 0.0926; H 0.4731 0.2782 0.0547; H 0.3411 0.3796 0.6877; H 0.3474 0.3114 0.7486; H 0.0790 0.8265 0.6742; H 0.9756 0.8657 0.7197; H 0.4801 0.5896 0.8799; H 0.3824 0.5338 0.8420; H 0.5381 0.1278 0.8914; H 0.3923 0.1747 0.9071; H 0.0641 0.0730 0.1445; H 0.9455 0.1295 0.1083; H 0.3464 0.0692 0.0324; H 0.3427 0.2062 0.9968; H 0.1281 0.4195 0.6974; H 0.1188 0.3257 0.7538; H 0.2106 0.7340 0.7412; H 0.1003 0.7668 0.7857"}, "gas": {"Bi(C9H18NSe2)3": {"search": "The learned potential OrbMol-v2 relaxed 104 shaken starts, with any groups turned, and no other isomer tried. DFT relaxed the shape that it has in the crystal's start, and the potential's lowest. The second ended lower, by 8.7 kJ/mol.", "ligand_atoms_at_bonding_distance": "Bi has 6 Se", "dipole_D": 3.13, "structure_Å": "Bi -0.425 -0.436 -0.160; Se 0.490 2.270 -0.301; Se -2.195 1.287 -1.890; Se -1.437 0.048 2.482; Se -1.811 -2.857 0.999; Se 2.187 -0.928 0.933; Se 1.594 -1.067 -2.285; N -0.704 3.605 -2.467; N -2.691 -2.209 3.587; N 4.117 -0.701 -1.099; C -0.803 2.534 -1.666; C -2.066 -1.745 2.495; C 2.810 -0.881 -0.860; C 3.523 4.888 -1.733; C -5.051 5.811 -3.708; C -6.563 -5.300 2.710; C -0.822 -0.638 7.987; C 7.265 -2.997 2.088; C 5.001 2.298 -5.029; C 0.407 4.561 -2.357; C -1.670 3.875 -3.540; C -3.196 -3.586 3.676; C -2.913 -1.379 4.779; C 5.099 -0.531 -0.020; C 4.653 -0.621 -2.464; C 2.801 5.080 -3.068; C -3.861 4.975 -4.175; C -5.131 -5.156 3.222; C -1.975 -0.565 6.987; C 6.675 -1.675 1.600; C 5.097 0.885 -4.456; C 1.589 4.158 -3.244; C -2.851 4.718 -3.058; C -4.632 -3.712 3.167; C -1.756 -1.468 5.774; C 5.684 -1.863 0.452; C 4.602 0.806 -3.013; H 4.408 5.539 -1.663; H 3.858 3.844 -1.619; H 2.875 5.117 -0.873; H -5.587 5.309 -2.887; H -5.770 5.982 -4.524; H -4.723 6.796 -3.338; H -6.903 -6.346 2.752; H -6.642 -4.962 1.665; H -7.261 -4.695 3.310; H -0.994 0.022 8.850; H 0.127 -0.335 7.516; H -0.692 -1.663 8.368; H 7.972 -2.842 2.916; H 7.804 -3.513 1.278; H 6.472 -3.674 2.443; H 3.956 2.647 -5.032; H 5.589 3.011 -4.428; H 5.373 2.343 -6.063; H 0.708 4.618 -1.301; H 0.022 5.552 -2.651; H -1.127 4.394 -4.348; H -2.025 2.910 -3.933; H -3.129 -3.892 4.733; H -2.526 -4.235 3.091; H -3.854 -1.719 5.245; H -3.059 -0.337 4.455; H 4.606 -0.013 0.817; H 5.897 0.128 -0.404; H 4.067 -1.296 -3.107; H 5.691 -0.994 -2.434; H 3.510 4.892 -3.892; H 2.482 6.134 -3.177; H -4.218 4.006 -4.567; H -3.357 5.482 -5.018; H -5.066 -5.529 4.260; H -4.455 -5.792 2.622; H -2.921 -0.841 7.487; H -2.101 0.477 6.641; H 6.164 -1.165 2.436; H 7.489 -1.000 1.277; H 6.142 0.530 -4.510; H 4.502 0.192 -5.078; H 1.869 3.119 -2.995; H 1.262 4.161 -4.299; H -2.481 5.680 -2.656; H -3.341 4.188 -2.223; H -4.666 -3.343 2.127; H -5.297 -3.062 3.764; H -1.629 -2.516 6.103; H -0.826 -1.179 5.254; H 6.180 -2.372 -0.394; H 4.854 -2.514 0.776; H 3.557 1.157 -2.955; H 5.205 1.474 -2.370"}}}, "run_times": ["r²SCAN single point on a molecule, to choose its spin, in VASP (91 atoms): 177 s on 32 vCPUs (AMD EPYC).", "rev-vdW-DF2 relaxation of a crystal and its cell in VASP (364 atoms): 3,628 s on 32 vCPUs (AMD EPYC).", "single points on a crystal, up to r²SCAN+rVV10, in VASP (364 atoms): 4,614 s on 32 vCPUs (AMD EPYC).", "single points on a crystal, up to PBE0, in VASP (364 atoms): 26,114 s on 32 vCPUs (Intel Xeon).", "rev-vdW-DF2 single point on a molecule in its crystal's shape, in VASP, 2 runs (91 atoms): 226 to 430 s each on 32 vCPUs (AMD EPYC).", "a search of a molecule's shapes, with the learned potential OrbMol-v2 (91 atoms): 828 s on 8 vCPUs (AMD EPYC).", "rev-vdW-DF2 relaxation of a molecule in VASP, 2 runs (91 atoms): 3,303 to 5,351 s each on 32 vCPUs (AMD EPYC, Intel Xeon).", "single points on a molecule, up to r²SCAN+rVV10, in VASP (91 atoms): 1,221 s on 32 vCPUs (AMD EPYC).", "single points on a molecule, up to PBE0, in VASP (91 atoms): 3,541 s on 32 vCPUs (Intel Xeon)."]}